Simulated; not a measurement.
{"formula": "SrNiRuO6", "space_group": "C2", "property": "surface energy and band edges", "of": {"face": "(0 2 1)", "terminations": ["O, with 2 O at 1.34 Å beneath it as cut", "O, with Ni at 0.52 Å beneath it as cut"]}, "method": {"name": "r²SCAN+U (U = 2.4 eV on Ni) on a slab, with HSE06 for the band edges that are marked so", "program": "dft", "known_error": "Magnets with a gap are untested, and on ten faces of other crystals ionisation energies were on average 0.8 eV too low in r²SCAN and 0.4 eV off in HSE06, and up to 1.7 and 1.1 too low. No slab in those tests had a U."}, "notes": ["The slab was started in the crystal's magnetic order, and no other was tried at the face.", "The band edges given are the crystal's own.", "The surface stress is rough: in our test on one face of a metal, it went from 0.8 to 1.9 N/m with the mesh and the thickness.", "The moments are sizes, for each element's outermost atoms, however deep those lie. Each is within a sphere whose radius is about 0.4 of its atom's shortest bond, so a change in that bond at the face changes the value by that alone.", "The cut isn't flat, but goes round some atoms.", "The cut breaks 8.8 Sr–O (2.48 to 2.55 Å) and 5.8 Ni–O (1.86 Å) bonds per nm², for the two new faces together.", "The slab's two sides differ, so its energy and stress are their means, and any pair of numbers is in the order of the terminations.", "With a U, the d or f electrons at a face may have several states, and no other was sought.", "The slab is bare and stoichiometric. A learned potential (PET-OMat) chose its cut and starting positions, from which r²SCAN+U relaxed it, with its middle held. A reconstruction may have been missed.", "The remaining notes are on the crystal's structure and ground state.", "r²SCAN+U can choose the wrong magnetic order, or give one to a crystal that really has none."], "caution": "Some of these results are doubtful; see the notes after them.", "values": {"mean_surface_energy_J_per_m2": 0.68, "ionisation_energy_eV": [6.54, 5.32], "electron_affinity_eV": [6.34, 5.13], "ionisation_energy_hse06_eV": [7.74, 6.56], "electron_affinity_hse06_eV": [6.33, 5.16], "work_function_eV": [6.44, 5.22], "mean_tensile_surface_stress_averaged_over_directions_N_per_m": -0.1, "outer_atoms_move_out_from_slab_middle_A": [{"O": -0.06}, {"O": 0.0}], "moment_within_spheres_of_topmost_atoms_μB": [{"Ru": 0.16}, {"Ru": 1.2}], "their_moment_within_spheres_in_the_crystal_μB": [{"Ru": 0.95}, {"Ru": 0.95}]}, "structure": {"cell": {"a": 4.941, "b": 8.76, "c": 5.373, "beta": 91.28}, "sites": [["Sr", "2a", 0, 0, 0], ["Ni", "2b", 0, 0.3349, 0.5], ["Ru", "2b", 0, 0.6626, 0.5], ["O", "4c", 0.1197, 0.4965, 0.3062], ["O", "4c", 0.1898, 0.8134, 0.3028], ["O", "4c", 0.1877, 0.1983, 0.3045]], "relaxed_in": "r²SCAN+U (U = 2.4 eV on Ni)", "starting_structure": "a calculated one from the Alexandria database", "slab": {"atoms": 54, "thickness_A": 20.4, "surface_cell": {"a": 4.94, "b": 7.32, "gamma": 108.7}}}, "ground_state": {"method": "r²SCAN+U", "program": "dft", "energy_above_hull_meV_per_atom": 74, "magnetic_order": "ferromagnetic", "kind_of_order_is_decided_in_this_method": false}, "notes_on_the_results": {"notes": ["The slab has no gap. That may be because its faces have states of their own or charge passes between them, but also because its d or f electrons have filled other orbitals than in the crystal, so all its values are doubtful.", "The band edges in HSE06 rest on its gap for the crystal, of 1.40 eV. If this gap lies between the filled and the empty d levels of Ni, HSE06 may overstate it, since in pyrite it sets such levels over 1 eV farther apart than GW does (Zhang and Jiang, 2021, Front. Chem. 9, 747972).", "HSE06 was run on a mesh that is coarse for a slab with no gap, so its band edges are less sure.", "Another cut of this face gives 0.74 J/m², as the mean of its two sides.", "The remaining notes are on the crystal's structure and ground state.", "The magnetic order is undecided, since the lowest states are too close to rank with confidence.", "The crystal has moments on Ru, which has no U, and in our tests on such compounds so narrow a gap in r²SCAN+U was typically a seventh of HSE06's.", "The ground state leaves out spin–orbit coupling, which is strong on Ru, and can change or remove the moments, and with them the order and any gap."]}, "run_times": {"this_property": ["The learned potential PET-OMat, first guess at the structure, which DFT may not use (9 atoms): 8 s on 4 vCPUs (AMD EPYC).", "The learned potential PET-OMat, screening and relaxations of candidate slabs, 3 runs (at most 96 atoms): from 2.1 min (1 face) to 7.5 min (14 faces) on 16 vCPUs (Intel Xeon), summing to 12 min.", "r²SCAN+U single point, 22 runs (spin-polarised): from 30 s (18 atoms, 168 k-points) to 37 min (108 atoms, 48 k-points, cell with vacuum) on 16 vCPUs, summing to 3.2 h.", "r²SCAN+U single point (9 atoms, 240 k-points, spin-polarised): 93 s on 4 vCPUs (Intel Xeon).", "r²SCAN+U relaxation in a fixed cell, 11 runs (spin-polarised, cell with vacuum): from 51 s (54 atoms, 15 k-points, 5 steps) to 68 min (108 atoms, 20 k-points, 18 steps) on 16 vCPUs, summing to 2.7 h.", "HSE06 single point with band energies (9 atoms, 80 k-points, bands at 9 k-points, spin-polarised): 74 s on 16 vCPUs (Intel Xeon).", "r²SCAN+U single point with band energies, 2 runs (9 atoms, bands at 1 k-point, spin-polarised): 29 s (80 k-points) and 55 s (192 k-points) on 4 vCPUs (Intel Xeon).", "r²SCAN+U single point with band energies (54 atoms, 24 k-points, bands at 22 k-points, spin-polarised, cell with vacuum): 2.9 min on 16 vCPUs (Intel Xeon).", "HSE06 single point, 4 runs (spin-polarised, cell with vacuum): from 5.4 min (36 atoms, 8 k-points) to 13 min (72 atoms, 6 k-points) on 16 vCPUs (Intel Xeon), summing to 35 min.", "Together these used 108 vCPU-hours.", "These runs were for 4 cuts of its faces together."]}}